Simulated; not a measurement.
{"formula": "Ho5Rh3", "space_group": "P6_3/mcm", "property": "plasma frequency and Fermi velocity", "method": {"name": "r²SCAN", "program": "Our DFT code and BoltzTraP2 26.3.1", "known_error": "In our tests on 28 metals, its plasma frequencies missed the measured ones by 13% in the median and were mostly too high, most of all in the magnets Fe and FeSn, at 1.7 and 2.6 times the measured."}, "notes": ["BoltzTraP2 interpolated the bands from 840 irreducible k-points. The sums over the Fermi surface are at 300 K, without spin–orbit coupling. The plasma frequency is Drude's, unscreened. All electrons are taken to have one mean free path λ, which isn't calculated. Correlations that make electrons heavier are left out.", "These are the figures of the magnetic order that is given, and can change much with that order.", "The remaining notes are on the crystal's structure and ground state.", "A real form can lie above another if it is made at high pressure or temperature. DFT can also misrank two forms, as r²SCAN puts rutile above anatase, and hcp Co above bcc.", "Ho is calculated as trivalent, with its 4f electrons held in the core, so their moment and levels are left out. Its PAW file is pslibrary's, regenerated with an added f projector that was set by agreement with VASP."], "caution": "The crystal's structure or ground state is in some doubt; see the notes after the results.", "values": {"plasma_frequency_eV": 2.38, "rms_fermi_velocity_1e5_m_per_s": 2.64, "resistivity_times_mean_free_path_1e-16_ohm_m2": 26.0, "lowest_plasma_frequency_eV": 2.21, "highest_plasma_frequency_eV": 2.7, "resistivity_times_mean_free_path_along_best_axis_1e-16_ohm_m2": 18.6, "resistivity_times_mean_free_path_along_worst_axis_1e-16_ohm_m2": 32.4, "spin_polarisation_of_current_percent": -3}, "structure": {"cell": {"a": 8.17, "c": 6.231}, "sites": [["Ho", "4d", "1/3", "2/3", 0], ["Ho", "6g", 0.2537, 0, 0.25], ["Rh", "6g", 0.6046, 0, 0.25]], "relaxed_in": "r²SCAN", "starting_structure": "a measured one from the Crystallography Open Database"}, "ground_state": {"method": "r²SCAN", "program": "our DFT code", "energy_above_hull_meV_per_atom": 35, "magnetic_order_without_4f_moments": "ferromagnetic", "kind_of_order_is_decided_in_this_method": false}, "notes_on_the_results": {"notes": ["The plasma frequency is 2.21 eV in the ab plane and 2.70 along c, with a root mean square of 2.38.", "The resistivity times λ is 32.4 × 10⁻¹⁶ Ω m² in the ab plane and 18.6 along c, with a harmonic mean of 26.0.", "The mean plasma frequency is 1.66 eV for the majority spin and 1.71 eV for the minority spin, which add in squares. In these sums the two spins have 0.40 and 0.30 states per eV and atom, with root-mean-square velocities of 2.44 and 2.87 × 10⁵ m/s. With one relaxation time, the current's spin polarisation is 3%, in favour of the minority spin.", "The remaining notes are on the crystal's structure and ground state.", "The crystal lies 35 meV per atom above another structure of this formula, one built by analogy with a form of Ho₅Ir₃, in space group P4/ncc.", "The magnetic order is undecided, since the lowest states are too close to rank with confidence. DFT often gives a metal weak moments, outside its 4f shells, that the real one lacks, so this one's may not be real. In the real crystal, ordered 4f spins can induce such weak moments, and set their order."]}, "run_times": {"this_property": ["Our DFT code, r²SCAN single point with band energies, 10 runs (16 atoms, 288 k-points, spin-polarised): from 41 s (bands at 35 k-points) to 1.8 min (bands at 320 k-points) on 16 vCPUs (AMD EPYC), summing to 12 min.", "BoltzTraP2, band interpolation and Boltzmann transport, 5 runs (16 atoms, 18 bands): from 6 s (35 irreducible k-points) to 20 s (840 irreducible k-points) on 4 vCPUs (AMD EPYC), summing to 44 s.", "Together these used 3.3 vCPU-hours."]}}